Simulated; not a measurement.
{"formula": "Y2IrCu3Ga4", "space_group": "P-4m2", "property": "Mössbauer parameters", "of": {"nucleus": "193Ir"}, "method": {"name": "r²SCAN", "program": "dft", "known_error": "These runs use's own PAW data, which differ from the ground state's."}, "notes": ["Spin–orbit coupling is left out, which can move the gradients at and beside Ir. In our tests it moved some heavy elements' by next to nothing, and Bi's in Bi₂Se₃ by over half."], "values": {"sites": {"Ir": {"isomer_shift_mm_per_s": 0.26, "quadrupole_splitting_mm_per_s": -2.1, "Vzz_1e21_V_per_m2": -13.6, "asymmetry": 0, "Vzz_axis": "along c"}}}, "structure": {"cell": {"a": 4.055, "c": 10.294}, "sites": [["Y", "2g", 0, 0.5, 0.2529], ["Ir", "1a", 0, 0, 0], ["Cu", "1b", 0.5, 0.5, 0], ["Cu", "2g", 0, 0.5, 0.6335], ["Ga", "1c", 0.5, 0.5, 0.5], ["Ga", "1d", 0, 0, 0.5], ["Ga", "2g", 0, 0.5, 0.8639]], "relaxed_in": "r²SCAN", "starting_structure": "a calculated one from the Alexandria database"}, "ground_state": {"method": "r²SCAN", "program": "dft", "energy_above_hull_meV_per_atom": 30, "magnetic_order": "none"}, "notes_on_the_results": {"notes": ["The parameters are for atoms at rest. Velocities are for the γ ray of 73 keV. The splitting has the sign of eQVzz, for the ground level's tabulated quadrupole moment Q of +751 mb (Stone, IAEA, INDC(NDS)-0833, 2021).", "By Löwdin's projections in the DFT code, Ir's d orbitals hold 8.13 electrons, and dxy + dx²−y² − (dxz + dyz)/2 − dz² is −0.05, with z along the axis of Vzz. These counts move charge from anions to cations, so they compare only between sites with like neighbours, and to about 0.03 electron. A positive imbalance makes Vzz more positive, but uneven p orbitals, which aren't counted, often outweigh it.", "The isomer shift is against Ir metal, from the density at the nucleus by a straight line that is fitted to the measured shifts of 7 sites. So few sites make the known error itself unsure, and five of them are complex ions, which we calculated in salts of our own choice."]}, "run_times": {"this_property": ["r²SCAN single point with electric field gradients (10 atoms, 2,312 k-points): 2.5 min on 4 vCPUs (Intel Xeon).", "r²SCAN single point with electric field gradients on a coarser k-mesh as a check (10 atoms, 1,152 k-points): 65 s on 4 vCPUs (Intel Xeon).", "r²SCAN single point (10 atoms, 576 k-points): 50 s on 4 vCPUs (AMD EPYC).", "Together these used 18 vCPU-minutes."]}}